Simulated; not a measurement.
{"formula": "Ba2InSbSe5", "space_group": "Cmc2_1", "property": "surface energy and band edges", "of": {"face": "(0 0 1)", "terminations": ["Ba, with Se at 0.33 Å beneath it as cut", "Se, with Ba at 0.44 Å beneath it as cut"]}, "method": {"name": "r²SCAN+rVV10 on a slab", "program": "dft"}, "notes": ["The cut breaks 17.1 Ba–Se (3.31 to 3.69 Å) bonds per nm², for the two new faces together.", "The slab's two sides differ, so its energy and stress are their means, and any pair of numbers is in the order of the terminations.", "The slab is bare and stoichiometric. A learned potential (PET-OMat) chose its cut.", "The values leave out spin–orbit coupling.", "The remaining notes are on the crystal's structure and ground state.", "Without spin–orbit coupling, a narrow gap in r²SCAN+rVV10 of a compound of Sb, Te, Hg or Tl can be too wide as well as too narrow."], "caution": "Some of these results are doubtful; see the notes after them.", "structure": {"cell": {"a": 4.304, "b": 19.022, "c": 13.157}, "sites": [["Ba", "4a", 0, 0.1134, 0], ["Ba", "4a", 0, 0.1297, 0.3788], ["In", "4a", 0, 0.4393, 0.2418], ["Sb", "4a", 0, 0.218, 0.6658], ["Se", "4a", 0, 0.0439, 0.6306], ["Se", "4a", 0, 0.2836, 0.0252], ["Se", "4a", 0, 0.3104, 0.3213], ["Se", "4a", 0, 0.3545, 0.687], ["Se", "4a", 0, 0.4963, 0.9121]], "relaxed_in": "r²SCAN+rVV10", "starting_structure": "a measured one from the Crystallography Open Database", "slab": {"atoms": 36, "thickness_A": 26.3, "surface_cell": {"a": 4.3, "b": 9.75, "gamma": 77.3}}}, "values": {"mean_surface_energy_J_per_m2": null, "ionisation_energy_eV": null, "electron_affinity_eV": null}, "ground_state": {"method": "r²SCAN+rVV10", "program": "dft", "energy_above_hull_meV_per_atom": 0, "magnetic_order": "none"}, "notes_on_the_results": {"notes": ["As cut, the slab has an electric field inside, from a polar cut or from charge that passes between its sides, and it wasn't relaxed. Another termination of this face needn't have one. Such a field tilts a slab's levels, and makes its energy depend on its thickness. So its figures are unreliable, and none is given as a value."], "on_the_method": {"known_error": "None applies, since it gives no value."}}, "run_times": {"this_property": ["The learned potential PET-OMat, first guess at the structure, which DFT may not use (18 atoms): 8 s on 4 vCPUs (AMD EPYC).", "The learned potential PET-OMat, screening and relaxations of candidate slabs, 4 runs (at most 128 atoms): from 68 s (1 face) to 8.6 min (14 faces) on 16 vCPUs (AMD EPYC), summing to 14 min.", "r²SCAN+rVV10 relaxation in a fixed cell, 11 runs (cell with vacuum): from 36 s (36 atoms, 4 k-points, 6 steps) to 8.2 min (144 atoms, 4 k-points, 8 steps) on 16 vCPUs (AMD EPYC), summing to 28 min.", "r²SCAN+rVV10 single point, 23 runs: from 18 s (18 atoms, 84 k-points) to 4.8 min (144 atoms, 6 k-points, cell with vacuum) on 16 vCPUs (AMD EPYC), summing to 41 min.", "r²SCAN+rVV10 single point, 5 runs: from 34 s (18 atoms, 30 k-points) to 43 s (18 atoms, 48 k-points) on 4 vCPUs (AMD EPYC), summing to 3.1 min.", "r²SCAN+rVV10 single point with band energies, 4 runs (cell with vacuum): from 2.9 min (54 atoms, 10 k-points, bands at 21 k-points) to 12 min (144 atoms, 6 k-points, bands at 9 k-points) on 16 vCPUs (AMD EPYC), summing to 27 min.", "r²SCAN+rVV10 single point with band energies, 2 runs (18 atoms, bands at 1 k-point): 23 s (20 k-points) and 34 s (40 k-points) on 4 vCPUs (AMD EPYC).", "HSE06 single point with band energies (18 atoms, 40 k-points, bands at 2 k-points): 65 s on 32 vCPUs (AMD EPYC).", "HSE06 single point, 2 runs (cell with vacuum): 57 s (36 atoms, 3 k-points) and 2.6 min (90 atoms, 1 k-point) on 16 vCPUs (AMD EPYC).", "Together these used 31 vCPU-hours.", "These runs were for 8 cuts of its faces together."]}}